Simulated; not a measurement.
{"formula": "GeV4Se4S4", "space_group": "F-43m", "property": "electric field gradients and quadrupole couplings", "method": {"name": "r²SCAN", "program": "dft", "known_error": "In our tests on 74 crystals, none a known magnet or with a U, 83 quadrupole couplings lay typically 10% from the measured ones, but small ones can be far off, and in four salts with nearly degenerate d orbitals Fe's Mössbauer splittings were mostly 1.6 to 3 times too large."}, "notes": ["The gradients are for atoms at rest. Vzz is the tensor's principal value of largest size. A coupling is the size of eQVzz/h, for the isotope's tabulated quadrupole moment Q (Stone, IAEA, INDC(NDS)-0833, 2021).", "The gradients are those of the magnetic state, whose order, uneven filling of the orbitals or slight distortion can give a site a gradient or an asymmetry that the structure's symmetry forbids. Where it makes a site's atoms differ, the largest is given. An NQR line leaves out the hyperfine field of that order, which would split it.", "The remaining notes are on the crystal's structure and ground state.", "r²SCAN can choose the wrong magnetic order, or give one to a crystal that really has none."], "caution": "The crystal's structure or ground state is in some doubt; see the notes after the results.", "values": {"sites": {"Ge": {"Vzz_1e21_V_per_m2": 0.25, "asymmetry": 0.0, "isotope": "73Ge", "quadrupole_coupling_size_MHz": 1.17, "highest_NQR_line_MHz": 0.195}, "V": {"Vzz_1e21_V_per_m2": -2.12, "asymmetry": 0.37, "Vzz_axis": "at 60° to its shortest bond (to S)", "isotope": "51V", "quadrupole_coupling_size_MHz": 2.67, "highest_NQR_line_MHz": 0.564}, "Se": {"Vzz_1e21_V_per_m2": 31.2, "asymmetry": 0.0}, "S": {"Vzz_1e21_V_per_m2": -3.08, "asymmetry": 0.08, "isotope": "33S", "quadrupole_coupling_size_MHz": 5.16, "highest_NQR_line_MHz": 2.58}}}, "structure": {"cell": {"a": 10.149}, "sites": [["Ge", "4a", 0, 0, 0], ["V", "16e", 0.3968, 0.3968, 0.3968], ["Se", "16e", 0.1358, 0.1358, 0.1358], ["S", "16e", 0.6225, 0.6225, 0.6225]], "relaxed_in": "r²SCAN", "starting_structure": "a calculated one from the Open Quantum Materials Database"}, "ground_state": {"method": "r²SCAN", "program": "dft", "energy_above_hull_meV_per_atom": 9, "magnetic_order": "antiferromagnetic", "kind_of_order_is_decided_in_this_method": false}, "notes_on_the_results": {"notes": ["By Löwdin's projections, V's d orbitals hold 3.78 electrons, and dxy + dx²−y² − (dxz + dyz)/2 − dz² is −0.15, with z along the axis of Vzz. These counts move charge from anions to cations, so they compare only between sites with like neighbours, and to about 0.03 electron. A positive imbalance makes Vzz more positive, but uneven p orbitals, which aren't counted, often outweigh it.", "The remaining notes are on the crystal's structure and ground state.", "The magnetic order is undecided, since the states that were compared may fill their orbitals differently.", "In its magnetic order, a distortion strains the crystal by up to 1.0% and shifts atoms by up to 0.02 Å, which is averaged out in the structure that is given.", "Calculated moments can open a gap as narrow as this crystal's in one that is really a metal, as r²SCAN's do in TaSe₂, though a real gap may also be wider."]}, "run_times": {"this_property": ["r²SCAN single point with electric field gradients (26 atoms, 216 k-points, spin-polarised): 1.9 min on 16 vCPUs (AMD EPYC).", "r²SCAN single point (26 atoms, 216 k-points, spin-polarised): 2.5 min on 16 vCPUs (AMD EPYC).", "Together these used 69 vCPU-minutes."]}}